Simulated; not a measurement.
{"formula": "RbLiZrSe3", "space_group": "P2_1/m", "property": "orbital make-up of the electronic states", "method": {"name": "r²SCAN+rVV10, with Löwdin's projections of the states", "program": "our DFT code", "known_error": "In our tests on 61 crystals, our DFT code and VASP agreed within 0.05 eV on a centre and 1 point on a share nine times in ten, but another choice of orbitals often changes a share by 10 to 60% of itself, and typically moves a centre by 0.1 eV, or by 0.3 for an early metal's d and 0.7 for a metal's p."}, "notes": ["Our DFT code projects the states on free atoms' orbitals, made orthogonal by Löwdin's method, and our own script averages over energy, so counts and shares are approximate.", "A shell's centre is the mean energy of the middle 80% of its filled states, over all its element's atoms, and its marks are the means around their 10% and 90% points. Its count includes its share of the bonds, so a formally empty shell has one too.", "Energies are from the valence-band top, and states are counted down to −17 eV. A shell may have gaps between its marks, so its centre is a mean and needn't be a level. Weight in a distant band can pull a mark far out, and the centre too.", "The shares of the highest filled and the lowest empty state are means over any states that are degenerate with them. Those within 0.3 eV can differ, since a flatter band nearby can outweigh that state.", "The rest of the states lies in shells that aren't named, such as most elements' outer s, or in no orbital, as between the atoms. Most metals' empty p shells aren't projected on, so their neighbours' counts and shares take in part of that weight.", "These states are calculated without spin–orbit coupling, which would split Rb 4p and Se 4p.", "The remaining notes are on the crystal's structure and ground state.", "The gap in r²SCAN+rVV10 is typically 20 to 30% too narrow, by our tests."], "values": {"filled_shells": {"Rb 4p": {"electrons_per_atom": 6.0, "centre_eV": -10.55, "lower_mark_eV": -10.8, "upper_mark_eV": -10.5}, "Zr 4d": {"electrons_per_atom": 2.6, "centre_eV": null, "lower_mark_eV": null, "upper_mark_eV": -1.3}, "Se 4p": {"electrons_per_atom": 4.9, "centre_eV": -1.86, "lower_mark_eV": -3.3, "upper_mark_eV": -0.6}}, "shares_within_0.3_eV_of_the_valence_band_top_percent": {"Se 4p": 94, "Zr 4d": 3, "the rest": 3}, "shares_within_0.3_eV_of_the_conduction_band_bottom_percent": {"Zr 4d": 78, "Se 4p": 12, "the rest": 9}, "shares_of_the_highest_filled_state_percent": {"Se 4p": 95, "Zr 4d": 4, "the rest": 1}, "shares_of_the_lowest_empty_state_percent": {"Zr 4d": 79, "Se 4p": 10, "the rest": 12}}, "structure": {"cell": {"a": 8.956, "b": 3.985, "c": 9.611, "beta": 110}, "sites": [["Rb", "2e", 0.2208, 0.25, 0.2606], ["Li", "2e", 0.0763, 0.25, 0.6016], ["Zr", "2e", 0.6803, 0.25, 0.1553], ["Se", "2e", 0.1278, 0.25, 0.8735], ["Se", "2e", 0.5322, 0.25, 0.8505], ["Se", "2e", 0.7806, 0.25, 0.4433]], "relaxed_in": "r²SCAN+rVV10", "starting_structure": "a calculated one from the Alexandria database"}, "ground_state": {"method": "r²SCAN+rVV10", "program": "our DFT code", "energy_above_hull_meV_per_atom": 0, "magnetic_order": "none"}, "notes_on_the_results": {"notes": ["Part of Zr 4d lies far down, among the s bands, which pull its lower mark down to −8.4 eV, and can pull its centre too, which comes out at −2.68 eV, so neither is given as a value.", "The highest energy at which Rb 4p holds most of the states is −10.40 eV, and the next band begins 6.55 eV above that."]}, "run_times": {"this_property": ["Our DFT code, r²SCAN+rVV10 single point with density of states (12 atoms, 63 k-points, 588-point k-mesh for the density of states): 52 s on 16 vCPUs (Intel Xeon)."]}}